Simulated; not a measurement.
{"material": "A free film of α (corundum, R-3c) Ga2O3 with (11-20) faces, 6 layers of cations thick, at its crystal's own lattice, with 2 × (HF taken up) on each face of the cell", "series": ["A free film of α (corundum, R-3c) Ga2O3 with (11-20) faces, 6 layers of cations thick, at its crystal's own lattice, with both faces ended alike. What changes is the ending.", "A free film of a compound in the phase α (corundum, R-3c) with (11-20) faces, 6 layers of cations thick, at its crystal's own lattice, with 2 × (HF taken up) on each face of the cell. What changes is the compound."], "method": "Plane-wave PAW DFT in VASP 6.6.1, with static nuclei and a 600 eV cutoff, on a neutral periodic film of Ga24O36F4H4 with 14 Å of vacuum and a dipole correction. It was cut from the crystal's r²SCAN+rVV10 structure (indexed on a cell of 4.991, 4.991 and 13.437 Å at 90.0°, 90.0° and 120.0°), with a face of 5.326 × 7.299 Å at 84.9°. Energies are on a 2×2 k-mesh that is shifted off Γ. Levels are on a 4×2 one with Γ, which can miss a band's edge, and so are HSE06's energies, as differences from r²SCAN+rVV10's. One-shot HSE06 is HSE06's energy and levels on r²SCAN+rVV10's orbitals, without self-consistency. There is no vibrational energy, substrate or electrode. The learned potential PET-MAD, with an electrostatic term of ours, relaxed 506 arrangements of a face on 1 cut of the crystal, with the inside held, and then 45 whole films. It also relaxed 1 start made from the forms that like films take at another thickness or strain, in a smaller cell or in a like compound. With steps from PET-MAD, r²SCAN+rVV10 relaxed 2 structures, and this is the lowest that keeps the phase. The others ended +0.13 eV from it. No larger cell was searched, and no other phase unless this film or a like one fell into it. Every atom was free, with no symmetry. The other functionals' values are single points on that structure and on its crystal's. By our own marks, a film keeps its phase if at most a twentieth of its middle layers' bonds break, as few are new, and as vectors they lie within 0.35 Å of the crystal's on average. A bond that moves by over 1.2 Å counts as broken.", "known_errors": ["We have no measured energy for this sort of ending.", "The crystals' ionisation energies in HSE06, one-shot or self-consistent, against 9 from photoemission on oxides and GaN: 7% off on average (our mark is 10%), and 3 are too large in size; the changes between them are 71% off (mark 50%), and 24 of 27 go the right way. This missed our marks.", "A search with twice the effort, from another seed, found a lower form, by over 0.02 J/m², in 3 of 34 films with an ending or moved ions that keep their phase. The largest gain was 0.09 J/m², or 8% of their mean surface energy.", "The records give the forms so found, but a film with no such start may have missed as much.", "With hydrogen on the faces, the levels depend on which of several nearly tied arrangements is lowest. In 33 of our first 94 watered films with several forms, those within 0.1 eV of each other differed by over 0.5 eV in the vacuum's step, and by up to 1.9 eV, or 30% of an ionisation energy.", "In PBEsol, Quantum ESPRESSO's energies for each area differ from VASP's by 1.1% on average, in 82 of our bare films.", "On average over the 11 of our bare Ga2O3 films that had both, one-shot HSE06 differs from self-consistent HSE06 by 0.3% in the energy for each area, +0.09 eV (+1.2%) in the ionisation energy and +0.02 eV (+0.5%) in the gap."], "thickness_at_the_crystal's_density_nm": 1.5, "r²SCAN+rVV10_phase": "Of the 72 bonds that its middle has as cut, it has broken 0, and it has made 0 new. As vectors they lie 0.03 Å from the crystal's. The coordination there is 5.7. So it keeps its phase.", "energies": {"about": "The film's energy over that of its crystal and the gases, for the area of its two faces, so it's their mean. The cell takes up 4 HF, as free molecules at 0 K.", "surface_energy_J_per_m2": {"r²SCAN+rVV10": 0.112, "r²SCAN": -0.046, "PBEsol": -0.034, "LDA": -0.102, "one-shot HSE06": -0.039}, "the_compound's_usual_phase": "β (C2/m)", "the_film's_energy_over_that_phase's_crystal_and_the_gases_meV_per_cation": {"r²SCAN+rVV10": 21.3, "r²SCAN": 19.4, "PBEsol": 17.9, "LDA": -26.7, "one-shot HSE06": 64.5}, "its_own_crystal's_part_of_that_meV_per_cation": {"r²SCAN+rVV10": -1.3, "r²SCAN": 28.6, "PBEsol": 24.7, "LDA": -6.1, "one-shot HSE06": 72.4}, "coverage": "5.17 × (HF taken up) per nm²", "energy_of_the_change_from_the_bare_film_eV": {"for": "each (HF taken up)", "r²SCAN+rVV10": -2.167, "r²SCAN": -2.019, "PBEsol": -1.801, "LDA": -2.251, "one-shot HSE06": -1.765, "methods_agree_on_the_sign": "yes"}}, "r²SCAN+rVV10_stress": {"about": "The film's stress beyond its crystal's, as the mean of its two faces. It's positive where a face would shrink, and x is along the cell's first axis.", "surface_stress_N_per_m": {"xx": -0.95, "yy": 0.9, "xy": -0.55}}, "levels_eV": {"the_top's_vacuum_over_the_bottom's": {"r²SCAN+rVV10": 0.0, "r²SCAN": 0.0, "PBEsol": 0.0, "LDA": 0.0}, "about_the_edges": "Against the vacuum beside each face. The film's own edges are its last filled and first empty levels, wherever in the film they lie. The crystal's edges are those of the bulk, placed by the mean potential at the middle layers' cations, so they leave out surface states and confinement.", "the_film's_own_edges": {"r²SCAN+rVV10": {"top": {"ionisation_energy": 8.04, "electron_affinity": 4.53}, "bottom": {"ionisation_energy": 8.04, "electron_affinity": 4.53}, "gap": 3.52}, "one-shot HSE06": {"top": {"ionisation_energy": 8.89, "electron_affinity": 4.22}, "bottom": {"ionisation_energy": 8.89, "electron_affinity": 4.22}, "gap": 4.67}}, "the_crystal's_edges": {"r²SCAN+rVV10": {"top": {"ionisation_energy": 8.16, "electron_affinity": 4.68}, "bottom": {"ionisation_energy": 8.16, "electron_affinity": 4.68}, "gap": 3.48}, "one-shot HSE06": {"top": {"ionisation_energy": 8.94, "electron_affinity": 4.38}, "bottom": {"ionisation_energy": 8.94, "electron_affinity": 4.38}, "gap": 4.56}}, "change_in_the_crystal's_ionisation_energy_from_the_bare_film_as_the_faces'_mean": {"r²SCAN+rVV10": -0.19, "one-shot HSE06": -0.19, "methods_agree_on_the_sign": "yes"}}, "r²SCAN+rVV10_structure": {"about": "Coordinations are Hoppe's effective ones, with their weighted bond lengths. An anion's charge is Bader's, with its hydrogens'. A face's anions are those down to 1.2 Å under its outer layer of cations.", "space_group_within_0.05_A": "Pc", "its_cut_leaves_two_like_faces": true, "the_crystal": {"coordination": 5.7, "bond_A": 1.984, "bader_charge_e": 1.98, "anions": ["6 O on 4 cations at 2.00 Å, -1.32 e"]}, "layers_of_cations_from_the_top": {"coordination": [5.2, 5.6, 5.7, 5.7, 5.6, 5.2], "bond_A": [1.949, 1.98, 1.984, 1.984, 1.98, 1.949], "bader_charge_e": [1.99, 1.97, 1.98, 1.98, 1.97, 1.99]}, "spacings_between_them_A": [2.506, 2.492, 2.495, 2.492, 2.506], "their_changes_from_the_crystal's_percent": [0.4, -0.1, 0.0, -0.1, 0.4], "each_face's_anions_and_any_foreign_ones_inside": {"top": ["1 F on 1 cation at 1.82 Å, -0.76 e", "1 F on 2 cations at 1.96 Å, -0.76 e", "1 O on 3 cations at 1.92 Å, -1.26 e", "3 O on 4 cations at 2.02 Å, -1.31 e", "1 OH on 2 cations at 1.90 Å, -0.61 e", "1 OH on 3 cations at 2.07 Å, -0.63 e"], "bottom": ["1 F on 1 cation at 1.82 Å, -0.76 e", "1 F on 2 cations at 1.96 Å, -0.76 e", "1 O on 3 cations at 1.92 Å, -1.26 e", "3 O on 4 cations at 2.02 Å, -1.31 e", "1 OH on 2 cations at 1.90 Å, -0.61 e", "1 OH on 3 cations at 2.07 Å, -0.63 e"]}, "cell_A": [[5.326, 0.0, 0.0], [0.649, 7.27, 0.0], [0.0, 0.0, 29.9]], "fractional_positions": {"H": "0.3155 0.4038 0.7655; 0.9381 0.6480 0.7585; 0.4378 0.6481 0.2415; 0.8150 0.4039 0.2345", "F": "0.8692 0.4206 0.7652; 0.5003 0.7563 0.7559; 0.9999 0.7563 0.2441; 0.3691 0.4207 0.2348", "O": "0.0022 0.7490 0.7413; 0.3474 0.4078 0.7337; 0.6255 0.1042 0.7316; 0.6484 0.5928 0.6850; 0.3366 0.9009 0.6819; 0.0014 0.2466 0.6780; 0.4945 0.2598 0.6548; 0.8383 0.9019 0.6512; 0.1453 0.5993 0.6509; 0.8459 0.4031 0.6003; 0.1437 0.0997 0.5998; 0.4955 0.7497 0.5925; 0.9961 0.7499 0.5746; 0.6462 0.0992 0.5671; 0.3444 0.4035 0.5659; 0.6487 0.5993 0.5167; 0.3445 0.9018 0.5162; 0.9955 0.2501 0.5091; 0.4955 0.2501 0.4909; 0.8445 0.9018 0.4838; 0.1487 0.5993 0.4833; 0.8443 0.4035 0.4341; 0.1461 0.0992 0.4329; 0.4960 0.7499 0.4253; 0.9953 0.7497 0.4075; 0.6436 0.0997 0.4002; 0.3457 0.4031 0.3996; 0.6451 0.5993 0.3491; 0.3381 0.9020 0.3488; 0.9943 0.2599 0.3452; 0.5011 0.2466 0.3220; 0.8363 0.9009 0.3181; 0.1481 0.5929 0.3150; 0.1252 0.1043 0.2684; 0.8471 0.4078 0.2663; 0.5019 0.7491 0.2586", "Ga": "0.7233 0.3493 0.7138; 0.7152 0.8616 0.7117; 0.2936 0.6567 0.7085; 0.3141 0.1480 0.7015; 0.7780 0.6447 0.6274; 0.7860 0.1452 0.6254; 0.1998 0.8536 0.6242; 0.2036 0.3633 0.6233; 0.7071 0.8555 0.5423; 0.7069 0.3561 0.5419; 0.2851 0.1443 0.5416; 0.2855 0.6469 0.5412; 0.7854 0.6469 0.4588; 0.7850 0.1443 0.4584; 0.2068 0.3561 0.4581; 0.2070 0.8555 0.4577; 0.7034 0.3633 0.3767; 0.6996 0.8536 0.3758; 0.2858 0.1452 0.3746; 0.2778 0.6447 0.3726; 0.8138 0.1480 0.2985; 0.7934 0.6568 0.2915; 0.2149 0.8617 0.2883; 0.2230 0.3494 0.2862"}}, "run_times": ["a crystal's r²SCAN+rVV10 relaxation in VASP, with steps from PET-MAD, 2 runs (10 atoms): 616 to 629 s each on 16 vCPUs (AMD EPYC).", "a search of the faces with the learned potential PET-MAD, 5 runs (60 to 68 atoms): 157 to 376 s each on 16 vCPUs (AMD EPYC, Intel Xeon).", "a film's r²SCAN+rVV10 relaxation in VASP, with steps from PET-MAD, 9 runs (60 atoms): 685 to 2,875 s each on 16 vCPUs (AMD EPYC, Intel Xeon).", "a film's r²SCAN+rVV10 relaxation in VASP, with steps from PET-MAD, 2 runs (68 atoms): 782 to 1,054 s each on 32 vCPUs (AMD EPYC).", "relaxations with the learned potential PET-MAD, 3 runs (60 to 68 atoms): 23 to 37 s each on 8 vCPUs (Intel Xeon).", "a film's single points in VASP, in r²SCAN+rVV10, r²SCAN, PBEsol and the LDA, with Bader's charges by critic2 (68 atoms): 1,548 s on 32 vCPUs (AMD EPYC).", "a film's one-shot HSE06 single point in VASP, after one in r²SCAN+rVV10, 2 runs (60 to 68 atoms): 1,652 to 2,230 s each on 32 vCPUs (AMD EPYC).", "a crystal's single points in VASP, in r²SCAN+rVV10, r²SCAN, PBEsol and the LDA, with Bader's charges by critic2 (10 atoms): 400 s on 8 vCPUs (AMD EPYC).", "a crystal's one-shot HSE06 single point in VASP, after one in r²SCAN+rVV10, 3 runs (10 atoms): 357 to 539 s each on 16 vCPUs (AMD EPYC, Intel Xeon).", "a crystal's single points in VASP, in r²SCAN+rVV10, r²SCAN, PBEsol and the LDA, with Bader's charges by critic2, 2 runs (10 atoms): 281 to 400 s each on 16 vCPUs (AMD EPYC, Intel Xeon).", "a film's single points in VASP, in r²SCAN+rVV10, r²SCAN, PBEsol and the LDA, with Bader's charges by critic2 (60 atoms): 1,973 s on 16 vCPUs (AMD EPYC).", "a molecule's r²SCAN+rVV10 relaxation in VASP, and its single points in the other functionals (2 atoms): 496 s on 16 vCPUs (AMD EPYC)."]}